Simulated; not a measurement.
{"formula": "PbSn2I6", "space_group": "R-3m", "property": "relaxed structure and formation energy", "method": {"name": "r²SCAN+rVV10", "program": "dft", "known_error": "On layered crystals in our tests, it missed measured formation enthalpies by 0.08 eV per atom and volumes by 1.9% on average. Its competing phases and elements may have used any of our builds. Put on one zero, their energies agreed within 0.13 meV per atom in nine of ten, but about one magnetic run in fifty ended in another state."}, "notes": ["A learned potential took the relaxation's first steps, and DFT finished it. No distortion of lower symmetry was looked for, except any that an order of spins or orbitals brings, so the crystal may be unstable against one.", "The values with spin–orbit coupling rest on a further run, with no atom moved. All the others leave it out. In our tests on four compounds of Pb, formation energies lay 0.12 eV per atom below measured enthalpies on average without the coupling, and 0.03 below with it.", "The hull is built from a list of measured and predicted phases of these elements, in the same method. Most of those were relaxed by a learned potential and then loosely by DFT, which in a few left the potential's cell as it was.", "Without spin–orbit coupling, which lowers free atoms of Tl, Pb, Bi and Po, the cohesive energy is too high.", "A label such as I1 counts that element's sites, in the structure's order.", "Through its 6 I, Pb shares edges with 6 Pb. Through its 6 I, Sn shares edges with 6 Sn.", "The formation energy is relative to fcc Pb, grey Sn and solid I₂.", "Without spin–orbit coupling, the gap in r²SCAN+rVV10 of a halide of Tl or Pb is typically about 10% too narrow.", "With spin–orbit coupling a gap in r²SCAN+rVV10 is usually too narrow, so it needn't be nearer the real one than the gap without."], "values": {"formation_energy_eV_per_atom": -0.592, "energy_above_hull_meV_per_atom": 0, "cohesive_energy_eV_per_atom": 2.68, "band_gap_eV": 2.1, "gap_is_direct": true, "least_direct_gap_eV": 2.1, "density_g_per_cm3": 5.4, "volume_Å3_per_atom": 41.2, "magnetic_order": "none", "formation_energy_with_spin_orbit_eV_per_atom": -0.55, "band_gap_with_spin_orbit_eV": 1.55, "least_direct_gap_with_spin_orbit_eV": 1.55, "dimensions_of_bonding": 2, "is_polar": false, "nearest_neighbours_Å": {"Sn–I": 3.19, "Pb–I": 3.23}, "neighbours": {"Pb": "6 I at 3.23 Å [PbI₆ octahedron]", "Sn": "6 I at 3.19 Å [SnI₆ octahedron]", "I1": "3 Sn at 3.19 Å", "I2": "3 Sn at 3.19 Å", "I3": "3 Pb at 3.23 Å"}, "lowest_mixture_of_other_formulas": [{"formula": "PbSn5I12", "space_group": "C2/m", "share_of_atoms": 0.8, "formation_energy_eV_per_atom": -0.557, "structure_is_from": "Alexandria"}, {"formula": "PbI2", "space_group": "P6_3mc", "share_of_atoms": 0.2, "formation_energy_eV_per_atom": -0.732, "structure_is_from": "the Materials Project"}], "energy_above_that_mixture_meV_per_atom": 0}, "structure": {"cell": {"a": 4.501, "c": 63.421}, "sites": [["Pb", "3a", 0, 0, 0], ["Sn", "6c", 0, 0, 0.4449], ["I", "6c", 0, 0, 0.0825], ["I", "6c", 0, 0, 0.1926], ["I", "6c", 0, 0, 0.3031]], "relaxed_in": "r²SCAN+rVV10", "before_relaxation": {"source": "a calculated one, made by putting other elements into a structure from the Materials Project or the Crystallography Open Database and relaxing it with the learned potential PET-OMat", "space_group": "R-3m", "cell": {"a": 4.62, "c": 67.714}, "sites": [["Pb", "3a", 0, 0, 0], ["Sn", "6c", 0, 0, 0.4445], ["I", "6c", 0, 0, 0.0844], ["I", "6c", 0, 0, 0.1953], ["I", "6c", 0, 0, 0.3055]]}}, "notes_on_the_results": {"notes": ["The strongest bonds, judged by their lengths, form layers, and the shortest contact between those is I–I at 4.19 Å.", "Another structure of this formula, one from Alexandria in space group P-31m, is level with the crystal, and has nearly the same volume.", "No moments survive from a start with parallel spins.", "The band gap is direct, at the zone-boundary point k = (0, 0, 1.5). Here k is in the reciprocal axes of the conventional cell."]}, "run_times": {"relaxation_and_ground_state": ["r²SCAN+rVV10 single point, 2 runs (9 atoms, 25 k-points): 11 s and 19 s (spin-polarised) on 4 vCPUs (Intel Xeon).", "r²SCAN+rVV10 relaxation (9 atoms, 25 k-points, 7 steps): 25 s on 4 vCPUs (Intel Xeon).", "r²SCAN+rVV10 relaxation (9 atoms, 128 k-points, 2 steps): 6 s on 16 vCPUs (AMD EPYC).", "r²SCAN+rVV10 single point with band energies, 3 runs (9 atoms, 25 k-points): from 12 s (bands at 6 k-points) to 24 s (bands at 35 k-points) on 4 vCPUs (Intel Xeon), summing to 54 s.", "r²SCAN+rVV10+SOC single point with band energies, 2 runs (9 atoms, 25 k-points): 5 s (bands at 8 k-points) and 12 s (with a search for the band edges over many further k-points) on 16 vCPUs (AMD EPYC).", "Together these used 13 vCPU-minutes."]}}